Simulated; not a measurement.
{"formula": "HfRhAu", "space_group": "P4/nmm", "property": "optical response and colour of a metal", "method": {"name": "r²SCAN", "program": "dft", "known_error": "In our tests on 21 metals, its reflectance near 633 nm missed the measured one by 4 percentage points in the median, but by 19 to 28 in copper, TiN and AuAl₂, and in an earlier test by 38 in VN."}, "notes": ["The spectrum is that of independent particles, without local fields or spin–orbit coupling. The free electrons' damping isn't calculated, but taken as 0.1 eV. The transitions between bands are smeared by 0.1 eV, and their lifetimes, which would smooth peaks and dips, are left out.", "A reflectance is a flat surface's at normal incidence, and the colour is that of its mirror reflection in daylight. They and ε are means over polarisations. The film is free-standing and has that mean ε, and the sunlight is AM1.5G. The sphere is far smaller than the wavelength, and a value for a range is a mean over photon energy. The dip is the lowest clear local minimum from 390 to 750 nm, and its place is only rough.", "r²SCAN puts the filled d bands of Au too high, so any transitions from them begin too low, in a true metal by some tenths of an eV.", "The lowest plasmon is taken as the first energy at which ε₁ rises through zero with an ε₂ under 2, or under 5 if that zero is sharp. The strongest peak of energy loss can lie far higher. Over 8 eV ε₁ often grazes zero, so the plasmon can be many eV wide, and another zero could have counted. Its energy hasn't been tested against measurement."], "values": {"unscreened_plasma_energy_of_free_electrons_eV": 4.4, "least_unscreened_plasma_energy_over_polarisations_eV": 3.47, "polarisation_of_plasmon_and_onset": "across c", "lowest_plasmon_eV": 12.03, "interband_onset_eV": null, "reflectance_percent": {"450 nm": 42, "550 nm": 42, "633 nm": 36, "650 nm": 36}, "permittivity_at_633_nm": {"ε1": 7.7, "ε2": 8.9}, "dip_in_reflectance": {"wavelength_nm": 630, "reflectance_percent": 36}, "interband_ε2": {"0.5 eV": 42, "0.75 eV": 38, "1 eV": 28, "1.25 eV": 16, "1.5 eV": 12, "2 eV": 8.8, "3 eV": 18, "5 eV": 12}, "colour_CIELAB": {"L*": 70, "a*": -5, "b*": -3, "C*": 5}, "sunlight_absorbed_by_an_opaque_piece_percent": 49, "daylight_through_a_10_nm_film_percent": 33, "width_of_hyperbolic_range_eV": 0.0, "absorption_of_a_small_sphere_in_water_um2_per_um3": {"400 to 700 nm": 9.7, "700 to 1350 nm": 8.1}, "mean_interband_ε2_from_800_to_2500_nm": 26}, "structure": {"origin_choice": 2, "cell": {"a": 3.443, "c": 8.775}, "sites": [["Hf", "2c", 0.25, 0.25, 0.2271], ["Rh", "2c", 0.25, 0.25, 0.9057], ["Au", "2c", 0.25, 0.25, 0.5866]], "relaxed_in": "r²SCAN", "starting_structure": "a calculated one from the Open Quantum Materials Database"}, "ground_state": {"method": "r²SCAN", "program": "dft", "energy_above_hull_meV_per_atom": 53, "magnetic_order": "none"}, "notes_on_the_results": {"notes": ["The free electrons' plasma energy is 4.40 eV (4.8 across c and 3.5 along c). The plasmon is given for light polarised across c, where the crystal conducts best. That polarisation's ε₁ first rises through zero at 1.64 eV, but with an ε₂ of 14 that is too damped to count as a plasmon. The lowest zero that is sharp, or has little loss, is the plasmon at 12.03 eV.", "Up to 8 eV, the mean ε₂ of the transitions between bands has a local peak of 24 at 3.4 eV. For light polarised across c, the ε₂ of the transitions between bands is already over 1 at 0.3 eV, the lowest energy that is looked at, so no onset is given. A clear window, in which it stays under 1 just above the plasmon, is looked for only where the plasmon lies under 5 eV.", "At 633 nm, depending on the polarisation, it reflects 35% across c and 37% along c, a contrast of 2 points.", "Between 0.5 and 5 eV, a small sphere of it in water absorbs with its most prominent peak at 1.80 eV, where its cross-section for each volume is 12 μm² per μm³ and ε is 1.2 + 11i for the polarisation that absorbs most. By 5 eV that cross-section has risen further, to 43. The sphere's plasmon needs ε₁ near −3.5 and a small ε₂.", "From 3.44 eV to 4.26 eV, ε₁ is negative for one polarisation and positive for another, and that is the widest of several such stretches. But to count as hyperbolic it has to be larger in size than ε₂ in both, and no such range is 0.05 eV wide. Within that stretch it comes nearest at 3.90 eV, where ε is 3.4 + 16i across c and −3.1 + 15i along c."]}, "run_times": {"this_property": ["r²SCAN single point with independent-particle optics (6 atoms, 588 k-points, 147-point k-mesh for the optics, 116 bands, k·p interpolation between the k-points): 29 s on 4 vCPUs (AMD EPYC)."]}}